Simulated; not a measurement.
{"formula": "Ca2Ge3O8", "space_group": "C2/m", "property": "elastic stiffness", "method": {"name": "r²SCAN, from the stresses under strains of about 1% with the atoms relaxed, at 0 K", "program": "dft", "known_error": "In our tests of r²SCAN on semiconductors and insulators without moments, the bulk modulus was typically 6% from the measured one (167 crystals), and the shear modulus 4%, mostly too high (57)."}, "notes": ["The constants are the independent ones, in Voigt's notation, with x along a and y in the plane of a and b.", "The first three moduli are a polycrystal's, as Hill's means of Reuss's and Voigt's bounds, and they give the sound speeds and the Debye temperature. The hydrostatic bulk modulus is a single crystal's, in the limit of zero pressure. The minimum conductivity is Cahill's estimate of what vibrations alone would carry in the same solid fully disordered, at high temperature, and isn't the crystal's.", "An elastically stable crystal can still have unstable vibrations.", "The remaining notes are on the crystal's structure and ground state.", "The gap in r²SCAN is typically 20 to 30% too narrow, by our tests."], "values": {"bulk_modulus_GPa": 148, "shear_modulus_GPa": 64.0, "young_modulus_GPa": 168, "poisson_ratio": 0.31, "elastically_stable": true, "elastic_constants_GPa": {"C11": 228, "C12": 65.2, "C13": 99.4, "C22": 264, "C23": 136, "C33": 263, "C44": 81.1, "C55": 85.7, "C66": 31.8, "C15": 4.2, "C25": -0.6, "C35": -29.7, "C46": -8.2}, "density_g_per_cm3": 4.68, "hydrostatic_bulk_modulus_GPa": 146, "bulk_modulus_bounds_GPa": [146, 151], "shear_modulus_bounds_GPa": [57.9, 70.1], "universal_anisotropy_index": 1.1, "bulk_over_shear_modulus": 2.32, "young_moduli_along_x_y_z_GPa": [187, 191, 162], "linear_compressibilities_along_x_y_z_per_TPa": [3.07, 2.24, 1.53], "longitudinal_sound_speed_km_per_s": 7.07, "transverse_sound_speed_km_per_s": 3.7, "mean_sound_speed_km_per_s": 4.14, "debye_temperature_K": 544, "minimum_lattice_thermal_conductivity_W_per_m_K": 1.6}, "structure": {"cell": {"a": 11.14, "b": 5.88, "c": 4.92, "beta": 110.15}, "sites": [["Ca", "4i", 0.2771, 0, 0.8355], ["Ge", "2a", 0, 0, 0], ["Ge", "4h", 0, 0.2641, 0.5], ["O", "4i", 0.0972, 0, 0.4031], ["O", "4i", 0.3949, 0, 0.5389], ["O", "8j", 0.0983, 0.2205, 0.8898]], "relaxed_in": "r²SCAN", "starting_structure": "a calculated one from the Open Quantum Materials Database"}, "ground_state": {"method": "r²SCAN", "program": "dft", "energy_above_hull_meV_per_atom": 18, "magnetic_order": "none"}, "run_times": {"this_property": ["r²SCAN relaxation in a fixed cell for the elastic constants, 9 runs (13 atoms, 135 k-points): from 9 s (2 steps) to 35 s (7 steps) on 16 vCPUs (AMD EPYC), summing to 3.4 min."]}}